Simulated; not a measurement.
{"formula": "KNa2InF6", "space_group": "R3", "property": "relaxed structure and formation energy", "method": {"name": "r²SCAN", "program": "dft", "known_error": "On oxides and halides in our tests, it missed measured formation enthalpies by 0.07 eV per atom and volumes by 1% on average. Its competing phases and elements may have used any of our builds. Put on one zero, their energies agreed within 0.13 meV per atom in nine of ten, but about one magnetic run in fifty ended in another state."}, "notes": ["A learned potential took the relaxation's first steps, and DFT finished it. No distortion of lower symmetry was looked for, except any that an order of spins or orbitals brings, so the crystal may be unstable against one.", "The hull is built from a list of measured and predicted phases of these elements, in the same method. Most of those were relaxed by a learned potential and then loosely by DFT, which in a few left the potential's cell as it was.", "A label such as Na1 counts that element's sites, in the structure's order.", "The formation energy is relative to bcc K, bcc Na, tetragonal In and F₂ molecules.", "Our list of phases has no other structure of this formula, so none was compared.", "The gap of a halide in r²SCAN is typically 25 to 35% too narrow, by our tests."], "structure": {"cell": {"a": 5.835, "c": 15.655}, "sites": [["K", "3a", 0, 0, 0], ["Na", "3a", 0, 0, 0.2094], ["Na", "3a", 0, 0, 0.7211], ["In", "3a", 0, 0, 0.5183], ["F", "9b", 0.0273, 0.3498, 0.12], ["F", "9b", 0.087, 0.7125, 0.2724]], "relaxed_in": "r²SCAN", "before_relaxation": {"source": "a calculated one from the Alexandria database", "space_group": "R3", "cell": {"a": 5.935, "c": 16.016}, "sites": [["K", "3a", 0, 0, 0], ["Na", "3a", 0, 0, 0.2091], ["Na", "3a", 0, 0, 0.7207], ["In", "3a", 0, 0, 0.5162], ["F", "9b", 0.0288, 0.351, 0.1184], ["F", "9b", 0.084, 0.7069, 0.2703]]}}, "values": {"formation_energy_eV_per_atom": -2.943, "energy_above_hull_meV_per_atom": 32, "cohesive_energy_eV_per_atom": 4.01, "band_gap_eV": 6.08, "gap_is_direct": false, "least_direct_gap_eV": 6.14, "density_g_per_cm3": 3.39, "volume_Å3_per_atom": 15.39, "magnetic_order": "none", "dimensions_of_bonding": 3, "is_polar": true, "nearest_neighbours_Å": {"In–F": 2.08, "Na–F": 2.21, "K–F": 2.53}, "neighbours": {"K": "6 F (3 at 2.53 and 3 at 2.72 Å) [KF₆ octahedron, angles 78 to 107°]", "Na1": "6 F (3 at 2.21 and 3 at 2.41 Å) [NaF₆ octahedron, angles 74 to 102°]", "Na2": "6 F (3 at 2.30 and 3 at 2.41 Å) [NaF₆ octahedron, angles 70 to 102°]", "In": "6 F (3 at 2.08 and 3 at 2.10 Å) [InF₆ octahedron, angles 82 to 98°]", "F1": "1 In at 2.08 Å, 2 Na at 2.30 and 2.41 Å and 1 K at 2.72 Å", "F2": "1 In at 2.10 Å, 2 Na at 2.21 and 2.41 Å and 1 K at 2.53 Å"}, "shortest_distances_of_other_pairs_Å": {"Na–In": 3.18, "K–Na": 3.28}, "lowest_mixture_of_other_formulas": [{"formula": "Na3InF6", "space_group": "P2_1/c", "share_of_atoms": 0.5, "formation_energy_eV_per_atom": -2.945, "structure_is_from": "the Materials Project"}, {"formula": "K2NaInF6", "space_group": "P2_1/c", "share_of_atoms": 0.5, "formation_energy_eV_per_atom": -3.006, "structure_is_from": "OQMD"}], "energy_above_that_mixture_meV_per_atom": 32}, "notes_on_the_results": {"notes": ["Through its 6 F, Na1 shares edges with 3 In, and corners with 6 Na (Na–F–Na 123 to 143°). Through its 6 F, Na2 shares a face with 1 In, and corners with 6 Na (Na–F–Na 123 to 143°) and 3 In. Through its 6 F, In shares a face with 1 Na, edges with 3 Na, and corners with 3 Na. That count leaves out K.", "No moments survive from a start with parallel spins.", "The band gap is indirect, from the zone-boundary point k = (0.5, 0, 0.5) to Γ. The least direct gap lies at Γ. Here k is in the reciprocal axes of the conventional cell."]}, "run_times": {"relaxation_and_ground_state": ["The learned potential PET-MAD, first guess at the structure, which DFT may not use (10 atoms): 18 s on 4 vCPUs (AMD EPYC).", "r²SCAN single point, 2 runs (10 atoms): 12 s (4×4×4 k-mesh, spin-polarised) and 12 s (320 k-points) on 4 vCPUs.", "r²SCAN relaxation (10 atoms, 4×4×4 k-mesh, 5 steps): 14 s on 4 vCPUs (Intel Xeon).", "r²SCAN single point with band energies, 2 runs (10 atoms, 4×4×4 k-mesh): 21 s (bands at 40 k-points) and 33 s (bands at 81 k-points) on 4 vCPUs (Intel Xeon).", "Together these used 7.3 vCPU-minutes."]}}